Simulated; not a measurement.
{"title": "CH₃F breaking its C–F bond, on bare Si(100), with buckled dimers (p(2×2))", "sort": "an etchant's dissociation", "process": "chemical etching, by neutral molecules or atoms in a vacuum, with no ions, light or solvent", "equation": "the surface + CH₃F(g) → CH₃ (on 1 Si) + F (on 1 Si)", "notation": "A star marks an atom that is bound to the rest of the solid, a dot a dangling bond, and (g) one molecule or atom in the gas.", "surface": "bare Si(100), with buckled dimers (p(2×2)).", "molecules": ["CH₃F, fluoromethane"], "series": [{"series": "A molecule breaks one of its bonds on a bare surface (the surface: bare Si(100), with buckled dimers (p(2×2)))", "what_changes": "the etchant", "here": "CH₃F"}, {"series": "A molecule breaks one of its bonds on a bare surface (the etchant: CH₃F)", "what_changes": "the surface and its site", "here": "bare Si(100), with buckled dimers (p(2×2))"}], "method": {"slab": "The slab was cut from the bulk crystal, with 7 atomic layers and an H-capped back. The lowest 2 layers and their H are held. For this record DFT relaxed all but the 32 held atoms of the slab's 72 (Si₅₆H₁₆), in a periodic cell of 10.87 by 10.87 Å at 90° (1.18 nm²) that is 25 Å high.", "dft": "Plane-wave PAW DFT, with a cutoff of 570 eV (around which the plane waves fade out), a 2×2 mesh of k-points shifted from Γ by 0.5 and 0.5 of a step, Gaussian smearing of 0.01 eV and a dipole correction. Each gas is one molecule in a box, at the same cutoff. Structures were converged on r²SCAN+rVV10's own forces, to 0.03 eV/Å unless a doubt says otherwise, by our optimiser, in which a learned potential only chooses the next point. Each energy is then a single point with a search for lower electronic states, magnetic ones included. The values in HSE06-D3(BJ), rev-vdW-DF2 and RPBE are such single points on r²SCAN+rVV10's structures, and not those methods' own minima or saddles. RPBE has no dispersion term, so can put a state that dispersion binds, as it does a large adsorbed molecule, far too high.", "search": "Paths were searched with the potential PET-MAD (PET-MAD-S 1.6, learned from r²SCAN without spin), with D3(BJ) added. From 8 choices of reacting atoms it relaxed 112 poses with the bonds half made, tried to climb from 16 of them to saddles, and drove the bonds from 10 other starts, and found 11 paths, repeats included. The choices were of these sorts: with only F drawn to Si; with F drawn to Si and C to Si. 2 of the lowest paths were then tried in DFT. The record gives one that runs downhill from the gas if there is one, and otherwise the lowest, preferring those without side reactions. Each saddle has a negative curvature in DFT, and was followed down on both sides. A lower path, or another reaction altogether, may exist. Any barrier between the gas and the path's start wasn't searched for in DFT. Beside those counts, a second search from 40 new starts, with another learned potential, offered DFT no further path. The lowest product was sought from poses of the whole gas, and then by 390 relaxations in another learned potential, with the fragments set down at random sites or as in like cases' products. DFT relaxed 4 of the forms that those searches gave. The times that are listed leave out those searches' runs on the potentials.", "zero_point_terms": "They are harmonic, from the vibrations of 12 atoms at and around the reacting bonds, with all the others held.", "warnings": "The optimiser's points go through the program's interface for dynamics, which can warn of a trajectory's energy whenever the search jumps to an unrelated structure. A real change of electronic state at a given structure shows against its single point, and is then listed as a doubt."}, "known_errors": ["This sort of step hasn't been checked against measurements. Where 17 saddles from the same search were set against experiments, mostly for small molecules on silicon and metals, r²SCAN+rVV10's energy from the gas was off by 0.38 eV on average (70% of their mean size), and too low in 16.", "In a random 44 steps with a whole barrier, a harder search from another seed moved that by a mean 0.04 eV (3%), and lowered no highest saddle by over 0.05 eV, but in two it found only a barrier 0.3 or 0.5 eV (5 or 48%) higher. Of eight with a partial or stray path, it lowered one by 1.05 eV (75% of those barriers' mean). Of 11 with no barrier, it gave a saddle in one. ", "Energies are electronic ones, extrapolated to no smearing, with no zero-point, thermal or entropy terms and no spin–orbit coupling. They hold for this slab and coverage, and the slab's size wasn't varied for this case.", "The usual search tries only some starts, at nearby pairs of sites, so for a dissociation it can miss a much easier route, such as an attack from another side or by a farther atom."], "doubts": ["The p(2×2) buckling stands in for the real face's closely related c(4×2).", "Some of these results are doubtful; see the notes after them."], "reacting_bonds": {"mechanism_searched": "One C–F bond parts. The halves were drawn towards open atoms of the surface, but are free to end anywhere, or to part further.", "site_and_mechanism": "with F drawn to Si and C to Si", "bonds_to_break": ["F77–C73"], "pairs_that_the_search_drew_together": ["Si50–F77", "Si53–C73"]}, "outcome": "One saddle was found on the path. The lowest product found with no other bond of the gas parted is another form of CH₃ (on 1 Si) + F (on 1 Si).", "values": [{"quantity": "barrier", "definition": "The energy of the saddle less that of the path's start.", "eV": {"r²SCAN+rVV10": 0.14, "HSE06-D3(BJ)": 0.25, "rev-vdW-DF2": 0.14, "RPBE": 0.24}, "agreement": "The slab's 3 methods with dispersion span 0.11 eV, or 79% of r²SCAN+rVV10's value.", "zero_point_term_to_add_eV": {"r²SCAN+rVV10": -0.05}}, {"quantity": "saddle's energy from the gas", "definition": "The energy of the saddle less that of the reactants apart. It's negative where the saddle lies below the gas's level.", "eV": {"r²SCAN+rVV10": -0.36, "HSE06-D3(BJ)": -0.15, "rev-vdW-DF2": -0.25, "RPBE": 0.34}, "agreement": "The slab's 3 methods with dispersion agree on the sign, and span 0.21 eV, or 58% of r²SCAN+rVV10's value. RPBE, without dispersion, has the opposite sign to r²SCAN+rVV10.", "zero_point_term_to_add_eV": {"r²SCAN+rVV10": 0.0}}, {"quantity": "reverse barrier", "definition": "The energy of the saddle less that of the path's end.", "eV": {"r²SCAN+rVV10": 3.45, "HSE06-D3(BJ)": 3.45, "rev-vdW-DF2": 3.22, "RPBE": 3.43}, "agreement": "The slab's 3 methods with dispersion span 0.23 eV, or 7% of r²SCAN+rVV10's value.", "zero_point_term_to_add_eV": {"r²SCAN+rVV10": -0.01}}, {"quantity": "largest rise", "definition": "Each method's own largest rise from one state to a later one, between the reactants and the products, among the states that it calculated. In r²SCAN+rVV10 it's from the path's start to the saddle.", "eV": {"r²SCAN+rVV10": 0.14, "HSE06-D3(BJ)": 0.25, "rev-vdW-DF2": 0.14, "RPBE": 0.34}, "agreement": "The slab's 3 methods with dispersion span 0.11 eV, or 79% of r²SCAN+rVV10's value.", "zero_point_term_to_add_eV": {"r²SCAN+rVV10": -0.05}}, {"quantity": "adsorption energy", "definition": "The energy of the path's start less that of the reactants apart. It's negative where the gas binds, before it reacts. Only places near the reacting sites were searched.", "eV": {"r²SCAN+rVV10": -0.49, "HSE06-D3(BJ)": -0.41, "rev-vdW-DF2": -0.39, "RPBE": 0.11}, "agreement": "The slab's 3 methods with dispersion agree on the sign, and span 0.10 eV, or 20% of r²SCAN+rVV10's value. RPBE, without dispersion, has the opposite sign to r²SCAN+rVV10.", "zero_point_term_to_add_eV": {"r²SCAN+rVV10": 0.05}}, {"quantity": "reaction energy", "definition": "The energy of the path's end less that of the reactants apart. It's negative where the step releases energy. The product is the minimum in which this path ends, and may not be the lowest.", "eV": {"r²SCAN+rVV10": -3.8, "HSE06-D3(BJ)": -3.6, "rev-vdW-DF2": -3.47, "RPBE": -3.09}, "agreement": "The slab's 3 methods with dispersion agree on the sign, and span 0.33 eV, or 9% of r²SCAN+rVV10's value. RPBE, without dispersion, has the same sign as r²SCAN+rVV10.", "zero_point_term_to_add_eV": {"r²SCAN+rVV10": 0.01}}, {"quantity": "reaction energy to the lowest product found", "definition": "The energy of the same bond's splitting, to the lowest product of a separate search over sites and conformers, which a learned potential proposed and DFT relaxed. No path to that product was calculated. This case's series take this value. In it C73 is bonded to H74, H76, H75 and Si53; F77 is bonded to Si50.", "eV": {"r²SCAN+rVV10": -4.13, "HSE06-D3(BJ)": -3.97, "rev-vdW-DF2": -3.76, "RPBE": -3.38}, "agreement": "The slab's 3 methods with dispersion agree on the sign, and span 0.37 eV, or 9% of r²SCAN+rVV10's value. RPBE, without dispersion, has the same sign as r²SCAN+rVV10."}], "rate_constants": {"about": "log₁₀ of rates in s⁻¹ over one saddle at one site, by harmonic transition-state theory. Each takes its method's energies, and r²SCAN+rVV10's quantum vibrations of the atoms that the zero-point terms cover, with those under 50 cm⁻¹ raised to that. The spread is that of the methods with dispersion. It isn't the whole error, since tunnelling, other paths, anharmonic motion and the other atoms' entropy are left out. None is given where a barrier is too low for the theory, or from a molecule that the method binds by under 3kT. They haven't been checked against measurements, and aren't rates of growth or etching.", "tables": [{"of": "From the gas over the saddle. It's for a free site and an ideal gas at 1 Torr, and holds while adsorbed molecules mostly desorb again. None is given where they would mostly fill the site.", "rates": [{"celsius": 25, "log10_per_second": {"r²SCAN+rVV10": null, "HSE06-D3(BJ)": 3.9, "rev-vdW-DF2": null, "RPBE": -4.5}}, {"celsius": 250, "log10_per_second": {"r²SCAN+rVV10": null, "HSE06-D3(BJ)": 3.0, "rev-vdW-DF2": 3.9, "RPBE": -1.8}}, {"celsius": 600, "log10_per_second": {"r²SCAN+rVV10": 3.9, "HSE06-D3(BJ)": 2.7, "rev-vdW-DF2": 3.3, "RPBE": -0.1}, "spread_in_decades": 1.2}]}, {"of": "From the path's start over the saddle. The molecule can desorb instead, so this doesn't rank gases by how readily they react.", "rates": [{"celsius": 25, "log10_per_second": {"r²SCAN+rVV10": 10.8, "HSE06-D3(BJ)": 8.8, "rev-vdW-DF2": 10.7, "RPBE": null}, "spread_in_decades": 2.0}, {"celsius": 250, "log10_per_second": {"r²SCAN+rVV10": 11.5, "HSE06-D3(BJ)": 10.4, "rev-vdW-DF2": 11.4, "RPBE": null}, "spread_in_decades": 1.1}, {"celsius": 600, "log10_per_second": {"r²SCAN+rVV10": 11.9, "HSE06-D3(BJ)": 11.3, "rev-vdW-DF2": 11.9, "RPBE": null}, "spread_in_decades": 0.6}]}, {"of": "Backwards from the path's end over the saddle.", "rates": [{"celsius": 25, "log10_per_second": {"r²SCAN+rVV10": -45.5, "HSE06-D3(BJ)": -45.5, "rev-vdW-DF2": -41.6, "RPBE": -45.3}, "spread_in_decades": 3.9}, {"celsius": 250, "log10_per_second": {"r²SCAN+rVV10": -20.4, "HSE06-D3(BJ)": -20.4, "rev-vdW-DF2": -18.2, "RPBE": -20.3}, "spread_in_decades": 2.2}, {"celsius": 600, "log10_per_second": {"r²SCAN+rVV10": -7.0, "HSE06-D3(BJ)": -7.0, "rev-vdW-DF2": -5.7, "RPBE": -6.9}, "spread_in_decades": 1.3}]}]}, "notes": ["HSE06-D3(BJ)'s values are less sure, since the program warned of the surface before the step, the path's start, the saddle and the path's end (dispersion reference change)."], "states": {"about": "All of these are r²SCAN+rVV10's, unless a key names another method. An atom's number is its place in the cell, and a bonded neighbour is any atom within about 1.3 times the sum of the covalent radii, which at a saddle can be a mere contact. Energies count from the surface before the step, with any arriving gas far away. An imaginary wavenumber is from DFT's curvature along a direction that the optimiser's model gave, so its size is a lower limit. Stiff vibrations are the harmonic ones above 1300 cm⁻¹, of the atoms around the reacting bonds alone. Bader's charges are left out where their basins were doubtful, and on a slab with covalent bonds between like atoms, where their signs can mislead. Löwdin's are on another scale, and are too positive by the electrons that their orbitals miss, as their mean shows. A slab's gap and edges are those of the whole thin slab at its k-points, surface states and underside included, so they aren't the material's own. Those points omit Γ, so they can overstate even the slab's gap, and serve only to compare states. Where a molecule has no bound empty level, its LUMO is a state of its box. The dipole is the whole cell's, and is positive where its positive end is on top.", "in_order": [{"state": "the surface before the step", "is": "a minimum", "bonded_neighbours_Å": {"Si50": "Si53 2.34, Si42 2.38, Si41 2.38", "Si53": "Si45 2.33, Si44 2.33, Si50 2.34"}, "loewdin_charges_e": {"Si50": -0.12, "Si53": 0.24, "mean of all atoms": 0.04}, "gap_eV": {"r²SCAN+rVV10": 0.45, "HSE06-D3(BJ)": 0.81}, "band_edges_from_the_vacuum_eV": {"r²SCAN+rVV10": {"highest_filled": -5.35, "lowest_empty": -4.9}, "HSE06-D3(BJ)": {"highest_filled": -5.51, "lowest_empty": -4.7}}, "dipole_e_Å": -0.23}, {"state": "the arriving gas", "is": "a molecule of CH₃F", "lengths_Å": {"F77–C73": 1.39}, "stiff_vibrations_per_cm": [1481, 1491, 1491, 3025, 3110, 3112], "bonded_neighbours_Å": {"C73": "H75 1.09, H76 1.09, H74 1.09, F77 1.39", "F77": "C73 1.39"}, "loewdin_charges_e": {"C73": -0.08, "F77": -0.31, "mean of all atoms": 0.05}, "homo_lumo_gap_eV": {"r²SCAN+rVV10": 8.36, "HSE06-D3(BJ)": 9.09}}, {"state": "the path's start", "is": "a minimum", "energy_eV": -0.49, "lengths_Å": {"F77–C73": 1.46, "Si50–F77": 3.35, "Si53–C73": 3.01}, "stiff_vibrations_per_cm": [1429, 1458, 1465, 3065, 3182, 3200], "bonded_neighbours_Å": {"Si50": "Si53 2.38, Si41 2.39, Si42 2.39", "Si53": "F77 2.04, Si44 2.35, Si45 2.35, Si50 2.38", "C73": "H76 1.08, H74 1.09, H75 1.09, F77 1.46", "F77": "C73 1.46, Si53 2.04"}, "loewdin_charges_e": {"Si50": -0.16, "Si53": 0.38, "C73": -0.11, "F77": -0.23, "mean of all atoms": 0.04}, "gap_eV": {"r²SCAN+rVV10": 0.55, "HSE06-D3(BJ)": 0.91}, "dipole_e_Å": 0.08, "other_bonds_since_the_reactants": "Si53–F77 formed"}, {"state": "the saddle", "is": "a saddle", "energy_eV": -0.36, "lengths_Å": {"F77–C73": 1.68, "Si50–F77": 3.4, "Si53–C73": 2.97}, "imaginary_wavenumber_per_cm": 446, "stiff_vibrations_per_cm": [1402, 1412, 3100, 3275, 3288], "bonded_neighbours_Å": {"Si50": "Si41 2.39, Si42 2.39, Si53 2.40", "Si53": "F77 1.82, Si44 2.36, Si45 2.36, Si50 2.40", "C73": "H74 1.08, H76 1.08, H75 1.08, F77 1.68", "F77": "C73 1.68, Si53 1.82"}, "loewdin_charges_e": {"Si50": -0.17, "Si53": 0.47, "C73": -0.17, "F77": -0.31, "mean of all atoms": 0.04}, "gap_eV": {"r²SCAN+rVV10": 0.51, "HSE06-D3(BJ)": 0.86}, "dipole_e_Å": 0.04}, {"state": "the path's end", "is": "a minimum", "energy_eV": -3.8, "lengths_Å": {"F77–C73": 4.13, "Si50–F77": 3.34, "Si53–C73": 5.16}, "stiff_vibrations_per_cm": [1444, 1446, 3021, 3106, 3114], "bonded_neighbours_Å": {"Si50": "Si42 2.38, Si41 2.38, Si53 2.45", "Si53": "F77 1.62, Si44 2.37, Si45 2.37, Si50 2.45", "C73": "H76 1.09, H75 1.09, H74 1.09, Si56 1.88", "F77": "Si53 1.62"}, "loewdin_charges_e": {"Si50": -0.17, "Si53": 0.68, "C73": -0.73, "F77": -0.48, "mean of all atoms": 0.04}, "gap_eV": {"r²SCAN+rVV10": 0.28, "HSE06-D3(BJ)": 0.59}, "dipole_e_Å": -0.15, "other_bonds_since_the_reactants": "Si53–F77 and Si56–C73 formed"}]}, "structures": {"about": "Positions in Å of the reacting groups and the atoms that hold them, with the vacuum along +z. The minima and saddles are r²SCAN+rVV10's. The slab is periodic in its plane, so two bonded atoms may be printed a cell apart.", "the path's start": "Si41 4.24 6.80 13.76; Si42 6.79 9.35 13.76; Si44 6.65 4.11 13.74; Si45 9.48 6.94 13.74; Si50 5.86 7.73 15.26; Si53 7.48 6.11 14.66; Si56 11.34 2.25 15.20; C73 9.05 4.49 16.67; H74 9.94 4.85 16.16; H75 8.63 3.60 16.20; H76 9.19 4.37 17.74; F77 8.04 5.53 16.54", "the saddle": "Si41 4.26 6.81 13.79; Si42 6.79 9.34 13.78; Si44 6.65 4.12 13.73; Si45 9.47 6.94 13.73; Si50 5.89 7.70 15.28; Si53 7.55 6.04 14.78; Si56 11.31 2.29 15.17; C73 9.34 4.21 16.29; H74 9.93 4.62 15.49; H75 8.71 3.37 16.08; H76 9.74 4.30 17.29; F77 8.17 5.42 16.37", "the path's end": "Si41 4.25 6.82 13.79; Si42 6.77 9.34 13.79; Si44 6.69 4.16 13.77; Si45 9.43 6.91 13.77; Si50 5.88 7.71 15.28; Si53 7.60 5.99 14.96; Si56 11.36 2.23 14.97; C73 11.02 2.58 16.78; H74 10.26 3.36 16.86; H75 10.66 1.68 17.28; H76 11.93 2.92 17.28; F77 8.11 5.48 16.41"}, "notes_on_the_results": {"doubts": ["The program warned of the lowest product in HSE06-D3(BJ) (dispersion reference change)."]}, "run_times": ["search for the step's paths with the learned potential PET-MAD and D3(BJ) (77 atoms): 1,203 s on 16 vCPUs (AMD EPYC).", "starts for a second search with the learned potential PET-MAD and D3(BJ) (77 atoms): 162 s on 8 vCPUs (Intel Xeon).", "searches for saddles and their ends with a learned potential, and not DFT (77 atoms): 11 s on one shared H100.", "r²SCAN+rVV10 relaxation, with the learned potential PET-MAD choosing the steps, 9 runs (72 to 77 atoms): 33 to 887 s each on 16 vCPUs (AMD EPYC, AMD EPYC 9755, Intel Xeon, Intel Xeon 6975P-C).", "r²SCAN+rVV10 single point, with a search for lower electronic states, 12 runs (72 to 77 atoms): 64 to 1,496 s each on 16 vCPUs (AMD EPYC, AMD EPYC 9755, AMD EPYC 9R45).", "r²SCAN+rVV10 relaxation of a molecule in the DFT code, with the learned potential PET-MAD choosing the steps (5 atoms): 12 s on 8 vCPUs (AMD EPYC).", "r²SCAN+rVV10 single point of a molecule in the DFT code, with a search for lower electronic states (5 atoms): 22 s on 8 vCPUs (AMD EPYC).", "r²SCAN+rVV10 search for saddles and their ends in the DFT code, with the learned potential PET-MAD choosing the steps (77 atoms): 1,937 s on 16 vCPUs (Intel Xeon).", "rev-vdW-DF2 single point, with a search for lower electronic states, 2 runs (72 to 77 atoms): 60 to 103 s each on 16 vCPUs (AMD EPYC, Intel Xeon 6975P-C).", "RPBE single point, with a search for lower electronic states, 2 runs (72 to 77 atoms): 53 to 73 s each on 16 vCPUs (AMD EPYC, Intel Xeon 6975P-C).", "HSE06-D3(BJ) single point, with a search for lower electronic states (77 atoms): 20 s on one H100.", "rev-vdW-DF2 single point of a molecule in the DFT code, with a search for lower electronic states (5 atoms): 15 s on 8 vCPUs (AMD EPYC).", "RPBE single point of a molecule in the DFT code, with a search for lower electronic states (5 atoms): 9 s on 8 vCPUs (AMD EPYC).", "HSE06-D3(BJ) single point of a molecule in the DFT code, with a search for lower electronic states (5 atoms): 16 s on 8 vCPUs (AMD EPYC).", "HSE06-D3(BJ) single point, with a search for lower electronic states (72 atoms): 15 s on one H200.", "rev-vdW-DF2 single points on 3 structures in the DFT code, with a search for lower electronic states (77 atoms): 395 s on 16 vCPUs (Intel Xeon).", "RPBE single points on 3 structures in the DFT code, with a search for lower electronic states (77 atoms): 196 s on 16 vCPUs (AMD EPYC).", "HSE06-D3(BJ) single points on 3 structures in the DFT code, with a search for lower electronic states (77 atoms): 2,594 s on 16 vCPUs (Intel Xeon).", "r²SCAN+rVV10 force constants by finite differences in the DFT code, 4 runs (72 to 77 atoms): 389 to 1,018 s each on 16 vCPUs (AMD EPYC 9755, Intel Xeon 6975P-C).", "r²SCAN+rVV10 force constants by finite differences in the DFT code (5 atoms): 70 s on 8 vCPUs (AMD EPYC)."]}